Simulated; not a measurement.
{"formula": "CaAl2Se2S2", "space_group": "Cccm", "property": "surface energy and band edges", "of": {"face": "(0 0 1)", "termination": "half a plane of Ca, with Se at 0.83 Å beneath it as cut"}, "method": {"name": "r²SCAN on a slab, with HSE06 for the band edges that are marked so", "program": "dft", "known_error": "In our tests on ten faces, ionisation energies were on average 0.4 eV off in HSE06 and 0.8 in r²SCAN, and up to 1.1 and 1.7 too low (MgO), and seven faces' affinities 0.3 and 0.4 eV off on average, and up to 0.9 and 1.2; the surface energy is untested."}, "notes": ["The band edges are the crystal's own, and leave out the face's states in the gap.", "The cut leaves half of one plane on each side, and a face that ends in a whole plane can have very different values.", "The cut breaks 6.4 Ca–S (3.11 Å) and 6.4 Ca–Se (3.11 Å) bonds per nm², for the two new faces together.", "The slab is bare and stoichiometric. A learned potential (PET-OMat) chose its cut and starting positions, from which r²SCAN relaxed it, with its middle held. A reconstruction may have been missed.", "The remaining notes are on the crystal's structure and ground state.", "The gap in r²SCAN is typically 20 to 30% too narrow, by our tests."], "values": {"surface_energy_J_per_m2": 0.38, "ionisation_energy_eV": 5.0, "electron_affinity_eV": 1.23, "ionisation_energy_hse06_eV": 5.32, "electron_affinity_hse06_eV": 1.01, "gap_at_face_eV": 3.46, "empty_surface_states_below_conduction_bottom_eV": 0.32, "tensile_surface_stress_averaged_over_directions_N_per_m": -0.1, "outer_atoms_move_out_from_slab_middle_A": {"Ca": -0.74}}, "structure": {"cell": {"a": 6.097, "b": 10.327, "c": 10.559}, "sites": [["Ca", "4a", 0, 0, 0.25], ["Al", "8l", 0.0075, 0.2639, 0], ["Se", "8k", 0.25, 0.25, 0.3289], ["S", "8l", 0.227, 0.0849, 0]], "relaxed_in": "r²SCAN", "starting_structure": "a calculated one, made by putting other elements into a structure from the Materials Project or the Crystallography Open Database and relaxing it with the learned potential PET-OMat", "slab": {"atoms": 56, "thickness_A": 21.1, "surface_cell": {"a": 6.1, "b": 10.33, "gamma": 90.0}}}, "ground_state": {"method": "r²SCAN", "program": "dft", "energy_above_hull_meV_per_atom": 15, "magnetic_order": "none"}, "run_times": {"this_property": ["The learned potential PET-OMat, first guess at the structure, which DFT may not use (14 atoms): 11 s on 4 vCPUs (Intel Xeon).", "The learned potential PET-OMat, screening and relaxations of candidate slabs, 4 runs (at most 128 atoms): from 31 s (1 face) to 5.3 min (12 faces) on 16 vCPUs, summing to 10 min.", "r²SCAN relaxation in a fixed cell (42 atoms, 6 k-points, cell with vacuum, 4 steps): 18 s on 16 vCPUs (AMD EPYC).", "r²SCAN single point, 2 runs: 14 s (14 atoms, 56 k-points) and 43 s (42 atoms, 8 k-points, cell with vacuum) on 4 vCPUs (Intel Xeon 6975P-C).", "r²SCAN relaxation in a fixed cell, 5 runs (cell with vacuum): from 19 s (28 atoms, 6 k-points, 4 steps) to 81 s (70 atoms, 6 k-points, 6 steps) on 16 vCPUs (Intel Xeon), summing to 4.3 min.", "r²SCAN single point, 10 runs: from 10 s (14 atoms, 72 k-points) to 4.6 min (84 atoms, 27 k-points, cell with vacuum) on 16 vCPUs (Intel Xeon), summing to 13 min.", "r²SCAN single point, 4 runs: from 36 s (28 atoms, 24 k-points) to 66 s (28 atoms, 8 k-points, cell with vacuum) on 4 vCPUs (Intel Xeon), summing to 3.1 min.", "r²SCAN single point with band energies, 3 runs (8 k-points, bands at 14 k-points, cell with vacuum): from 96 s (56 atoms) to 2.4 min (70 atoms) on 16 vCPUs (Intel Xeon), summing to 5.9 min.", "r²SCAN single point with band energies, 2 runs (14 atoms, bands at 1 k-point): 11 s (18 k-points) and 13 s (24 k-points) on 4 vCPUs (Intel Xeon).", "HSE06 single point with band energies (14 atoms, 18 k-points, bands at 6 k-points): 20 s on 16 vCPUs (Intel Xeon).", "HSE06 single point, 3 runs (cell with vacuum): from 28 s (28 atoms, 4 k-points) to 90 s (56 atoms, 3 k-points) on 16 vCPUs, summing to 3.2 min.", "Together these used 10 vCPU-hours.", "These runs were for 4 cuts of its faces together."]}}